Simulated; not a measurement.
{"formula": "ScZrCu2", "space_group": "Cmcm", "property": "Bader charges", "method": {"name": "r²SCAN, with Bader's analysis of the density", "program": "our DFT code", "known_error": "In our tests on over 100 crystals, our DFT code's and VASP's mean charges of an element differed by 0.01 e in the median, and by about 0.3 e at most, in perchlorates, where our DFT code's match a calculation with all the electrons."}, "notes": ["A Bader charge is not an oxidation state: in a salt it's usually smaller, and in an alloy it also counts how the atoms share the space.", "Our own script averages the atoms' charges, and gives any maximum of the density on a bond between two like atoms of a non-metal or metalloid to those atoms.", "Electrons between the atoms, as in an electride, count as an atom's unless the density has a maximum there."], "caution": "The crystal's structure or ground state is in some doubt; see the notes after the results.", "values": {"mean_charges_e": {"Sc": 1.44, "Zr": 1.28, "Cu": -1.36}, "mean_basin_volumes_Å3": {"Sc": 11.9, "Zr": 16.3, "Cu": 20.3}}, "structure": {"cell": {"a": 3.196, "b": 20.103, "c": 4.29}, "sites": [["Sc", "4c", 0, 0.0541, 0.25], ["Zr", "4c", 0, 0.8037, 0.25], ["Cu", "4c", 0, 0.4181, 0.25], ["Cu", "4c", 0, 0.6612, 0.25]], "relaxed_in": "r²SCAN", "starting_structure": "a calculated one from the Alexandria database"}, "ground_state": {"method": "r²SCAN", "program": "our DFT code", "energy_above_hull_meV_per_atom": 35, "magnetic_order": "ferromagnetic", "kind_of_order_is_decided_in_this_method": false}, "notes_on_the_results": {"notes": ["The remaining notes are on the crystal's structure and ground state.", "The magnetic order is undecided, since the lowest states are too close to rank with confidence. DFT often gives a metal weak moments that the real one lacks, so this one's may not be real."]}, "run_times": {"this_property": ["Our DFT code, r²SCAN single point with Bader charges (8 atoms, 720 k-points, spin-polarised): 25 s on 16 vCPUs (AMD EPYC)."]}}